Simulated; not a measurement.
{"formula": "Zr2TiNi3PdAs4", "space_group": "Pm", "property": "plasma frequency and Fermi velocity", "method": {"name": "r²SCAN", "program": "The DFT code and BoltzTraP2 26.3.1", "known_error": "In our tests on 28 metals, its plasma frequencies missed the measured ones by 13% in the median and were mostly too high, most of all in the magnets Fe and FeSn, at 1.7 and 2.6 times the measured."}, "notes": ["BoltzTraP2 interpolated the bands from 819 irreducible k-points. The sums over the Fermi surface are at 300 K, without spin–orbit coupling. The plasma frequency is Drude's, unscreened. All electrons are taken to have one mean free path λ, which isn't calculated. Correlations that make electrons heavier are left out."], "caution": "Some of these results are doubtful; see the notes after them.", "structure": {"cell": {"a": 6.412, "b": 3.812, "c": 7.276, "beta": 90.23}, "sites": [["Zr", "1a", 0, 0, 0], ["Zr", "1b", 0.4598, 0.5, 0.4907], ["Ti", "1a", 0.5117, 0, 0.862], ["Ni", "1a", 0.1184, 0, 0.6282], ["Ni", "1a", 0.6022, 0, 0.2372], ["Ni", "1b", 0.8296, 0.5, 0.7391], ["Pd", "1b", 0.3345, 0.5, 0.1163], ["As", "1a", 0.2029, 0, 0.3186], ["As", "1a", 0.751, 0, 0.5577], ["As", "1b", 0.217, 0.5, 0.7918], ["As", "1b", 0.721, 0.5, 0.0662]], "relaxed_in": "r²SCAN", "starting_structure": "a calculated one from the Open Quantum Materials Database"}, "values": {"plasma_frequency_eV": 1.12, "rms_fermi_velocity_1e5_m_per_s": 2.03, "resistivity_times_mean_free_path_1e-16_ohm_m2": 87.0, "lowest_plasma_frequency_eV": 0.89, "highest_plasma_frequency_eV": 1.27, "resistivity_times_mean_free_path_along_best_axis_1e-16_ohm_m2": 71.8, "resistivity_times_mean_free_path_along_worst_axis_1e-16_ohm_m2": 139}, "ground_state": {"method": "r²SCAN", "program": "dft", "energy_above_hull_meV_per_atom": 55, "magnetic_order": "none"}, "notes_on_the_results": {"notes": ["The plasma frequency is 1.27 eV at 20° from [101], 1.18 along b and 0.89 at 22° from a, with a root mean square of 1.12. On their own k-mesh, these sums have 0.19 states per eV and atom at the Fermi level.", "The resistivity times λ is 71.8 × 10⁻¹⁶ Ω m² at 17° from [101], 74.9 along b and 139 at 24° from [10−1], with a harmonic mean of 87.0.", "In this method it has few carriers, whose number rests on a slight overlap of the bands, so these figures are only rough."]}, "run_times": {"this_property": ["r²SCAN single point with band energies, 5 runs (11 atoms, 240 k-points): from 35 s (bands at 310 k-points) to 69 s (bands at 819 k-points) on 16 vCPUs (Intel Xeon), summing to 4.4 min.", "BoltzTraP2, band interpolation and Boltzmann transport, 3 runs (11 atoms, 4 bands): from 3 s (124 irreducible k-points) to 6 s (819 irreducible k-points) on 4 vCPUs (AMD EPYC), summing to 13 s.", "Together these used 71 vCPU-minutes."]}}